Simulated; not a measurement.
{"fragment": "ZrHCl3", "formula": "ZrHCl3", "face": "D0₂₃-ZrAl₃(110)", "about": "Part of a network of reactions for the thermal atomic layer deposition of ZrAl3 on itself. The slab was cut from the crystal at rev-vdW-DF2's lattice (a = 4.007, c = 17.296 Å), and is 8.6 Å thick, with its lowest 57% of atoms held and Al outermost. In rev-vdW-DF2 it had the lowest surface energy of 26 endings of 5 low-index faces that aren't polar, each in its smallest cell, at chemical potentials midway between those of the film's equilibria with its two neighbouring solids. In rev-vdW-DF2's tests of this slab with Cl, CO and an adatom, a finer k-mesh than the energies' moved an energy of adsorption by up to 0.03 eV (1.9%), a wider cell (where the site was the same) by 0.01 eV (0.7%), and more held layers by 0.05 eV (3.6%), where the percentages are of those energies' mean size. The film is taken to be this form of the crystal, though it may grow in another, or be amorphous.", "method": "Plane-wave PAW DFT. rev-vdW-DF2 made the structures and vibrations, from starts that learned potentials proposed, and r²SCAN+rVV10, optB88-vdW and RPBE are single points on those structures. optB88-vdW is close kin to rev-vdW-DF2, so their agreement shows little, and RPBE has no dispersion, so it binds large fragments too weakly. A star marks what is adsorbed. Each fragment is alone in its cell on a clean face, where a film that grows is crowded and rough. Energies are electronic, with no zero-point energy unless they say so. The slab is Al66Zr18, with its lowest 48 atoms held, in a cell of 1.47 nm² by 25 Å, with a dipole correction. Its k-mesh is 2×2 shifted for structures and 3×3 shifted for energies, which are extrapolated from a Gaussian smearing of 0.2 eV. Each energy had a search for lower electronic states. rev-vdW-DF2's also tested for a magnet, and the other methods have spin only where it found one. Free molecules and solids were relaxed in rev-vdW-DF2 too, in cells and meshes of their own, and each method has one cutoff for them and the slab. Atoms count as bonded within 1.22 times the sum of their covalent radii plus 0.1 Å, and hollows of different stacking aren't told apart. Wavenumbers are with the slab held still, so by the reduced mass the stretch of a bond to one of its atoms is too low, by up to about half where that atom is much the lighter.", "search": "The learned potential PET-MAD relaxed 112 starts, which were made by docking it at random sites. It then tried 64 changes to the lowest. Another learned potential relaxed 144 more starts. DFT relaxed 4 of the proposed structures.", "known_errors": ["Against 9 binding energies of H, O and small molecules on Ru, Rh and Ir, derived from measurements, the mean absolute error was 0.33 eV (29% of the mean size) in rev-vdW-DF2, 0.49 (43%) in r²SCAN+rVV10, 0.33 (29%) in optB88-vdW and 0.29 (25%) in RPBE. In rev-vdW-DF2, all of them were too strong. RPBE's error is mostly that of NH₃ and two alkanes, which it binds too weakly or not at all. In rev-vdW-DF2, 7 differences between them of over 0.2 eV (0.61 on average) were 25% off, and 100% had the right sign. So rev-vdW-DF2 missed our pass mark (0.2 eV and 25%, with differences under 50% off and 85% right in sign). Trends between faces are barely tested. No measured case had a halogen, a precursor or a large ligand, or was on Mo or a compound.", "In all 26 whole reactions that were checked against tabulated enthalpies (of metal halides, carbonyls and RuO₄), all four methods put the way from the gaseous precursor to the film too far uphill, by a mean 1.6 to 1.9 eV a molecule (47% to 57% of the mean size). Their spread doesn't show this error, and how it's shared among the steps is unknown.", "A random 75 early fragments were searched again, about three times as hard and from another seed. In rev-vdW-DF2 that found a state over 0.1 eV lower (3% of a mean formation energy) in 6 of them, by at most 0.8 eV. The larger ones among them had had about 50 to 65 starts on PET-MAD, where later ones have 112."], "first_starts_that_became_something_else_on_PET-MAD": {"ZrHCl2* + Cl*": 2, "ZrCl3* + H*": 1}, "formation_energy_eV": {"reaction": "Zr(solid) + 3 HCl(g) → ZrHCl3* + H2(g)", "rev-vdW-DF2": -6.45, "r²SCAN+rVV10": -6.9, "optB88-vdW": -6.67, "RPBE": -5.4, "range": "1.50 eV, 24% of their mean size (0.45 eV without RPBE)", "signs": "agree"}, "in_rev-vdW-DF2": {"bonded": "Zr to 4 Al and 1 Zr; Cl to 1 Al (×3); H to 1 Al", "bonds_to_the_slab_Å": {"Zr1–Al(s)": [2.96, 3.07, 3.11, 3.12], "Zr1–Zr(s)": [2.98], "Cl2–Al(s)": [2.49], "Cl3–Al(s)": [2.44], "Cl4–Al(s)": [2.39], "H5–Al(s)": [1.75]}, "own_bonds_Å": {"Zr1–Cl2": 2.49, "Zr1–Cl3": 2.5, "Zr1–Cl4": 2.57, "Zr1–H5": 2.01}, "bader_charge_e": -1.54, "bader_charges_e": {"Zr1": 1.44, "Cl2": -0.74, "Cl3": -0.75, "Cl4": -0.78, "H5": -0.71}, "work_function_eV": {"clean": 4.21, "with_it": 4.36}, "d_band_centre_of_the_bonded_atoms_when_clean_eV": 1.24, "largest_move_of_a_slab_atom_Å": 0.18, "poses_and_their_eV_above_it_on_the_structures_mesh": [["Zr to 4 Al and 1 Zr; Cl to 1 Al (×3); H to 1 Al", 0.0], ["Zr to 4 Al and 1 Zr; Cl to 1 Al (×3); H to 1 Al", 0.05], ["Zr to 5 Al; Cl to 1 Al (×3); H to 1 Al", 0.18], ["Zr to 5 Al; Cl to 1 Al (×3); H to 1 Al", 0.22]], "structure_Å": "Zr1 0.00 0.00 1.50; Cl2 2.35 0.20 2.31; Cl3 -2.40 0.15 2.21; Cl4 0.09 -2.42 2.37; H5 -0.21 2.00 1.53; Zr(s) 0.14 -0.23 -1.46; Al(s) 2.64 -0.68 0.00; Al(s) 0.67 -2.69 0.07; Al(s) -2.53 0.30 -0.22; Al(s) -0.41 2.42 -0.15"}, "run_times": ["a search for a fragment's poses with the learned potential PET-MAD (89 atoms): 507 s on 16 vCPUs (AMD EPYC).", "relaxations with a learned potential, and not DFT (89 atoms): 27 s on one shared H100.", "rev-vdW-DF2 relaxation of a slab, 5 runs (84 to 89 atoms): 34 to 166 s each on 16 vCPUs (AMD EPYC, Intel Xeon).", "rev-vdW-DF2 single point on a slab, with a search for lower electronic states, 3 runs (84 to 89 atoms): 63 to 419 s each on 16 vCPUs (AMD EPYC, Intel Xeon).", "r²SCAN+rVV10 single point on a slab, with a search for lower electronic states, 2 runs (84 to 89 atoms): 99 to 225 s each on 16 vCPUs (AMD EPYC, Intel Xeon).", "optB88-vdW single point on a slab, with a search for lower electronic states, 2 runs (84 to 89 atoms): 56 to 87 s each on 16 vCPUs (AMD EPYC, Intel Xeon).", "RPBE single point on a slab, with a search for lower electronic states, 2 runs (84 to 89 atoms): 31 to 64 s each on 16 vCPUs (AMD EPYC, Intel Xeon).", "rev-vdW-DF2 force constants of an adsorbate by finite differences in the DFT code (89 atoms): 335 s on 16 vCPUs (AMD EPYC)."]}